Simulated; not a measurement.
{"formula": "Cu2CoSnSe4", "space_group": "I-42m", "property": "magnetic ordering temperature, exchange couplings and magnons", "method": {"name": "r²SCAN linear response, with a classical Monte Carlo", "program": "The DFT code and UppASD 6.0.2", "known_error": "On insulators it came within a fifth of the measured ordering temperature for 10 of 16 in our first test, but within a quarter for only 3 of 11 in a second, where it gave 0.5 to 5 times the measured one."}, "notes": ["These values belong to the calculated collinear order, which may well not be the real one, and another order would have others.", "The spins are turned slightly, with all the electrons free to relax, and the energy is mapped on E = −Σ J e·e over pairs of unit vectors, so a positive J favours parallel spins.", "The response is on a k-mesh of 98 points, with 172 empty bands and a smearing of 0.05 eV.", "The model leaves out anisotropy, which can hold a collinear order against a small gain.", "The Curie–Weiss temperature is much rougher than an ordering temperature, and can have the wrong sign where couplings compete.", "A coupling's neighbours are the number of such pairs that an atom of its first site has, on average.", "With the same couplings, quantum spins S would have mean-field and Curie–Weiss temperatures (S + 1)/S times as large as these classical ones.", "The values leave out spin–orbit coupling.", "The remaining notes are on the crystal's structure and ground state.", "r²SCAN can choose the wrong magnetic order, or give one to a crystal that really has none."], "caution": "Some of these results are doubtful; see the notes after them.", "structure": {"cell": {"a": 5.666, "c": 11.282}, "sites": [["Cu", "4d", 0, 0.5, 0.25], ["Co", "2a", 0, 0, 0], ["Sn", "2b", 0, 0, 0.5], ["Se", "8i", 0.2359, 0.2359, 0.1328]], "relaxed_in": "r²SCAN", "starting_structure": "a measured one from the Crystallography Open Database"}, "values": {"neel_temperature_K": null, "mean_field_temperature_K": null, "curie_weiss_temperature_K": -138, "model_keeps_the_order": false, "magnon_bandwidth_meV": null, "mean_spins_with_what_they_induce_μB": {"Co": 2.89}, "chief_couplings": [{"pair": "Co–Co", "distance_Å": 5.67, "neighbours": 4, "spins": "half opposed", "J_meV": -1.44}, {"pair": "Co–Co", "distance_Å": 6.92, "neighbours": 8, "spins": "half opposed", "J_meV": -1.62}, {"pair": "Co–Co", "distance_Å": 8.01, "neighbours": 4, "spins": "opposed", "J_meV": -3.37}, {"pair": "Co–Co", "distance_Å": 10.59, "neighbours": 16, "spins": "half opposed", "J_meV": -0.56}]}, "ground_state": {"method": "r²SCAN", "program": "dft", "energy_above_hull_meV_per_atom": 0, "magnetic_order": "antiferromagnetic"}, "notes_on_the_results": {"notes": ["In this calculation it is an insulator.", "All of one atom's couplings add up to: Co +13.7 meV. In such a sum each counts as positive where it favours this order. The model fades them out between 7 and 14 Å, and each sum is of the faded ones, though the chief couplings are given whole. Pairs that the crystal's symmetry relates have different couplings in this order, which no Heisenberg model would give. The couplings are therefore averaged for all but the magnons, and then add up to: Co +12.8 meV. In the model, parallel spins lie 24 meV per spin above this order, with the structure held.", "Cooled in UppASD, the model ends in a spiral or canted state, 0.28 meV per spin below this order. That gain is 4.1% of the cooled state's energy. In that state the Co–Co pairs at 6.92 Å that are parallel in this order have a mean cosine of −0.14, and the Co–Co pairs at 6.92 Å that are opposed in this order have a mean cosine of −0.09.", "In a classical Monte Carlo (UppASD) the cooled state orders at 27 K, against 52 K in mean field. Since that state isn't the collinear order that was calculated, neither of its temperatures is given as a value. Couplings from small turns may not hold so far from the calculated order, so they suggest only that turning some spins would lower it.", "The remaining notes are on the crystal's structure and ground state.", "Without a U, the gap in r²SCAN of a compound with moments on an open d shell can be several times too narrow."]}, "run_times": {"this_property": ["r²SCAN single point (16 atoms, 60 k-points, spin-polarised, light settings): 36 s on 16 vCPUs (AMD EPYC).", "r²SCAN single point with exchange couplings (16 atoms, 98 k-points, spin-polarised): 16 min on 16 vCPUs (Intel Xeon).", "UppASD, classical Heisenberg Monte Carlo temperature scan with the model's ground state and spin waves (2 spins and 70 couplings per cell, supercells of some thousands of spins): 40 s on 16 vCPUs (Intel Xeon).", "Together these used 4.7 vCPU-hours."]}}